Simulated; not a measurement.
{"formula": "TiF4", "space_group": "P-1", "property": "orbital make-up of the electronic states", "method": {"name": "r²SCAN+rVV10, with Löwdin's projections of the states", "program": "our DFT code", "known_error": "In our tests on 61 crystals, our DFT code and VASP agreed within 0.05 eV on a centre and 1 point on a share nine times in ten, but another choice of orbitals often changes a share by 10 to 60% of itself, and typically moves a centre by 0.1 eV, or by 0.3 for an early metal's d and 0.7 for a metal's p."}, "notes": ["Our DFT code projects the states on free atoms' orbitals, made orthogonal by Löwdin's method, and our own script averages over energy, so counts and shares are approximate.", "A shell's centre is the mean energy of the middle 80% of its filled states, over all its element's atoms, and its marks are the means around their 10% and 90% points. Its count includes its share of the bonds, so a formally empty shell has one too.", "What a shell has below the lowest energy that is counted, as in the 2s bands of N, O and F, is left out, so its count can be short.", "Energies are from the valence-band top, and states are counted down to −12 eV. A shell may have gaps between its marks, so its centre is a mean and needn't be a level. Weight in a distant band can pull a mark far out, and the centre too.", "The shares of the highest filled and the lowest empty state are means over any states that are degenerate with them. Those within 0.3 eV can differ, since a flatter band nearby can outweigh that state.", "The rest of the states lies in shells that aren't named, such as most elements' outer s, or in no orbital, as between the atoms. Most metals' empty p shells aren't projected on, so their neighbours' counts and shares take in part of that weight.", "The remaining notes are on the crystal's structure and ground state.", "The gap of a halide in r²SCAN+rVV10 is typically 25 to 35% too narrow, by our tests."], "caution": "The crystal's structure or ground state is in some doubt; see the notes after the results.", "structure": {"cell": {"a": 4.853, "b": 5.368, "c": 5.739, "alpha": 105.66, "beta": 90.09, "gamma": 115.89}, "sites": [["Ti", "2i", 0.2471, 0.493, 0.3168], ["F", "2i", 0.171, 0.7188, 0.6539], ["F", "2i", 0.218, 0.7438, 0.192], ["F", "2i", 0.2835, 0.2518, 0.0626], ["F", "2i", 0.3303, 0.2854, 0.5469]], "relaxed_in": "r²SCAN+rVV10", "starting_structure": "a calculated one from the Alexandria database"}, "values": {"filled_shells": {"Ti 3d": {"electrons_per_atom": 1.8, "centre_eV": -2.27, "lower_mark_eV": -3.2, "upper_mark_eV": -1.0}, "F 2p": {"electrons_per_atom": 5.5, "centre_eV": -1.33, "lower_mark_eV": -2.9, "upper_mark_eV": -0.2}}, "shares_within_0.3_eV_of_the_valence_band_top_percent": {"F 2p": 99, "Ti 3d": 1, "the rest": 1}, "shares_within_0.3_eV_of_the_conduction_band_bottom_percent": {"Ti 3d": 83, "F 2p": 15, "the rest": 2}, "shares_of_the_highest_filled_state_percent": {"F 2p": 100}, "shares_of_the_lowest_empty_state_percent": {"Ti 3d": 86, "F 2p": 12, "the rest": 2}}, "ground_state": {"method": "r²SCAN+rVV10", "program": "our DFT code", "energy_above_hull_meV_per_atom": 31, "magnetic_order": "none"}, "notes_on_the_results": {"notes": ["The remaining notes are on the crystal's structure and ground state.", "The crystal lies 31 meV per atom above another structure of this formula, one from our own calculations in space group P-42_1m.", "Another structure of this formula, one from the Materials Project in space group Pnma, lies 22 meV per atom below the crystal."]}, "run_times": {"this_property": ["Our DFT code, r²SCAN+rVV10 single point with density of states (10 atoms, 180 k-points, 1,560-point k-mesh for the density of states): 23 s on 16 vCPUs (AMD EPYC)."]}}